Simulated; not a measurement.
{"formula": "ZrF4", "space_group": "P4_2/m", "property": "electronic permittivity and Born charges", "method": {"name": "HSE06 perturbation theory, with the ions held, on the structure from r²SCAN", "program": "dft", "known_error": "In our tests of HSE06 on 19 crystals without moments, the electronic permittivity was typically 2% from the measured one, and at worst 35% too low."}, "notes": ["The indices and the reflectance, at normal incidence, hold well below the gap and above the vibrations, and the polarisability is by Clausius and Mossotti's relation. A single permittivity is a mean over directions, and the single index and the reflectance follow from the mean electronic permittivity. The principal indices are listed lowest first, and the birefringence is their spread.", "Tensors have x along a and y in the plane of a and b, and a Born tensor is that of the atom at its site's listed position, with a row for each direction of the field. An element's sites are numbered in the structure's order.", "The structure's stability wasn't tested in HSE06.", "The remaining notes are on the crystal's structure and ground state.", "The gap of a halide in r²SCAN is typically 25 to 35% too narrow, by our tests."], "values": {"electronic_permittivity": 2.57, "refractive_index": 1.6, "principal_refractive_indices": [1.603, 1.605, 1.605], "birefringence": 0.003, "reflectance_below_the_gap": 0.054, "electronic_polarisability_Å3_per_formula_unit": 4.98, "electronic_permittivity_tensor": [[2.58, 0, 0], [0, 2.58, 0], [0, 0, 2.57]], "born_charges_e": [{"site": "Zr", "mean": 5.2, "tensor": [[5.3, -0.23, 0.03], [-0.22, 5.12, 0.13], [0.07, -0.01, 5.18]]}, {"site": "F1", "mean": -1.3, "tensor": [[-1.6, 0.93, 0], [0.85, -1.61, 0], [0, 0, -0.69]]}, {"site": "F2", "mean": -1.19, "tensor": [[-0.63, 0.05, 0], [0.05, -0.93, 0], [0, 0, -2.01]]}, {"site": "F3", "mean": -1.19, "tensor": [[-0.66, 0.09, 0], [0.08, -0.91, 0], [0, 0, -1.99]]}, {"site": "F4", "mean": -1.41, "tensor": [[-0.69, -0.02, 0], [-0.04, -0.65, 0], [0, 0, -2.91]]}, {"site": "F5", "mean": -1.32, "tensor": [[-2.45, -0.51, -0.15], [-0.54, -0.81, -0.04], [-0.2, -0.04, -0.71]]}, {"site": "F6", "mean": -1.33, "tensor": [[-0.8, -0.51, -0.05], [-0.43, -2.53, -0.13], [-0.07, -0.16, -0.67]]}]}, "measured": ["Measured on ZrF4 (monoclinic, C2/c): refractive index 1.59 (at 589 nm).", "Measured on ZrF4 (monoclinic, C2/c): refractive index 1.59 (at 589 nm, single value)."], "structure": {"cell": {"a": 7.917, "c": 7.73}, "sites": [["Zr", "8k", 0.1804, 0.3173, 0.2301], ["F", "4i", 0, 0.5, 0.2982], ["F", "4j", 0.1646, 0.4617, 0], ["F", "4j", 0.2082, 0.1715, 0], ["F", "4j", 0.3188, 0.8046, 0], ["F", "8k", 0.0597, 0.7886, 0.1928], ["F", "8k", 0.2968, 0.5638, 0.2871]], "relaxed_in": "r²SCAN", "starting_structure": "a measured one from the Crystallography Open Database"}, "ground_state": {"method": "r²SCAN", "program": "dft", "energy_above_hull_meV_per_atom": 0, "magnetic_order": "none"}, "run_times": {"this_property": ["HSE06 single point (40 atoms, 8 k-points): 18 s on 16 vCPUs (AMD EPYC).", "HSE06 DFPT permittivity and Born charges with their ground state (40 atoms, 8 k-points, further k-points of its own for the field's response): 2.1 min on 16 vCPUs (AMD EPYC).", "Together these used 39 vCPU-minutes."]}}